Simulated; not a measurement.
{"formula": "Na2Ti3Cl8", "space_group": "C2/m", "property": "magnetic ordering temperature, exchange couplings and magnons", "method": {"name": "r²SCAN+U (U = 1.4 eV on Ti) fit to collinear orders' energies, with a classical Monte Carlo", "program": "The DFT code and UppASD 6.0.2", "known_error": "On oxides and fluorides with a U it was mostly too low, and came within a quarter of the measured ordering temperature for 7 of 9 in our first test but only 1 of 11 in a second, where it gave 0.1 to 2 times the measured one, and it was far too high for a ferromagnetic iodide."}, "notes": ["These values belong to the calculated collinear order, which may well not be the real one, and another order would have others.", "The couplings are from the energies of collinear orders, with the relaxed crystal held. 21 runs were made, in cells of up to 26 atoms. The k-meshes have 18 to 27 points.", "The model leaves out anisotropy, which can hold a collinear order against a small gain.", "The Curie–Weiss temperature is much rougher than an ordering temperature, and can have the wrong sign where couplings compete.", "A coupling's neighbours are the number of such pairs that an atom of its first site has, on average.", "With the same couplings, quantum spins S would have mean-field and Curie–Weiss temperatures (S + 1)/S times as large as these classical ones.", "With a U the couplings and magnons may still be too strong. Classical spins order too low, which can hide that in the temperature.", "An element's sites are numbered as they come in the structure.", "The remaining notes are on the crystal's structure and ground state.", "In our tests on five chlorides and bromides, the gap in r²SCAN with a U was up to 1.5 eV too narrow.", "r²SCAN+U can choose the wrong magnetic order, or give one to a crystal that really has none.", "With a U, an order of the d orbitals can distort a crystal far more than it really does."], "caution": "Some of these results are doubtful; see the notes after them.", "structure": {"cell": {"a": 12.965, "b": 7.516, "c": 7.844, "beta": 123.5}, "sites": [["Na", "4i", 0.3413, 0, 0.5264], ["Ti", "2a", 0, 0, 0], ["Ti", "4e", 0.25, 0.25, 0], ["Cl", "4i", 0.0959, 0, 0.786], ["Cl", "4i", 0.3994, 0, 0.2213], ["Cl", "8j", 0.1605, 0.2384, 0.2216]], "relaxed_in": "r²SCAN+U (U = 1.4 eV on Ti)", "starting_structure": "a measured one from the Crystallography Open Database"}, "values": {"curie_temperature_K": null, "mean_field_temperature_K": null, "curie_weiss_temperature_K": -98, "model_keeps_the_order": false, "magnon_bandwidth_meV": null, "mean_spins_with_what_they_induce_μB": {"Ti2": 2.0, "Ti1": 2.0}, "chief_couplings": [{"pair": "Ti2–Ti1", "distance_Å": 3.75, "neighbours": 2, "spins": "opposed", "J_meV": -6.54}, {"pair": "Ti2–Ti1", "distance_Å": 6.5, "neighbours": 2, "spins": "opposed", "J_meV": -0.45}, {"pair": "Ti2–Ti2", "distance_Å": 3.76, "neighbours": 2, "spins": "parallel", "J_meV": -6.02}, {"pair": "Ti2–Ti2", "distance_Å": 6.48, "neighbours": 2, "spins": "parallel", "J_meV": -0.53}, {"pair": "Ti2–Ti2", "distance_Å": 7.49, "neighbours": 2, "spins": "parallel", "J_meV": 0.51}, {"pair": "Ti2–Ti2", "distance_Å": 7.52, "neighbours": 2, "spins": "parallel", "J_meV": 0.49}, {"pair": "Ti1–Ti1", "distance_Å": 7.49, "neighbours": 4, "spins": "parallel", "J_meV": 0.51}]}, "ground_state": {"method": "r²SCAN+U", "program": "dft", "energy_above_hull_meV_per_atom": 3, "magnetic_order": "ferrimagnetic", "kind_of_order_is_decided_in_this_method": false}, "notes_on_the_results": {"notes": ["They are fitted to E = −Σ J e·e over pairs of unit vectors, so a positive J favours parallel spins. There are 11 couplings, out to 7.5 Å, which take in those of longer bonds. Of the couplings, 4 are too small to tell from none, and taken as none. The fit misses the energies by 0.14 meV per spin, where those energies span 19 meV per spin. With only 7 of the couplings it misses by 0.40, so the others may be standing in for something else, and the results are rough.", "All of one atom's couplings add up to: Ti2 +2.89, Ti1 +30.0 meV. In such a sum each counts as positive where it favours this order. In the model, parallel spins lie 19 meV per spin above this order, with the structure held.", "Cooled in UppASD, the model ends in a spiral or canted state, 1.9 meV per spin below this order. That gain is 24.2% of the cooled state's energy. In that state the Ti2–Ti1 pairs at 3.75 Å that are opposed in this order have a mean cosine of −0.53, and the Ti2–Ti2 pairs at 3.76 Å that are parallel in this order have a mean cosine of −0.43.", "In a classical Monte Carlo (UppASD) the cooled state orders at 16 K, against 63 K in mean field. Since that state isn't the collinear order that was calculated, neither of its temperatures is given as a value. In one direction its order has next to no stiffness, since its layers or chains are hardly coupled or since couplings cancel, and a lone layer or chain of such spins never quite orders. So the Monte Carlo's figure is only an estimate: the temperature at which the order spreads across the finite sample that was simulated, or across one of its layers. Whether and where the real crystal orders would depend on its anisotropy and on quantum fluctuations, which are left out. In a ferrimagnet the Curie–Weiss temperature describes only the susceptibility far above the transition, and says little about the transition itself.", "The remaining notes are on the crystal's structure and ground state.", "The crystal's structure is within 0.1 Å of space group R-3m.", "The crystal's relaxation began in space group R-3m with 13 atoms in the primitive cell, and didn't keep that symmetry.", "The magnetic order is undecided, since the lowest states are too close to rank with confidence."]}, "run_times": {"this_property": ["r²SCAN+U single point, 3 runs (13 atoms, 3×3×3 k-mesh, spin-polarised): 18 to 28 s each on 4 vCPUs (AMD EPYC), summing to 71 s.", "r²SCAN+U single point, 18 runs (26 atoms, 18 k-points, spin-polarised): 10 to 45 s each on 16 vCPUs (AMD EPYC), summing to 7.2 min.", "UppASD, classical Heisenberg Monte Carlo temperature scan with the model's ground state (3 spins and 18 couplings per cell, supercells of some thousands of spins): 65 s on 16 vCPUs (Intel Xeon).", "Together these used 2.3 vCPU-hours."]}}